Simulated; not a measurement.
{"formula": "TlAgTe2", "space_group": "I-4m2", "property": "relaxed structure and ground state", "method": {"name": "vdW-DF3-opt2", "program": "VASP 6.6.1", "in_general": "The crystal is relaxed with density functional theory in VASP, a plane-wave PAW code, using vdW-DF3-opt2, a nonlocal van der Waals functional, with spin. DFT starts from a learned potential's guess (PET-MAD or PET-OMat) where that lies near the starting structure, and from the starting structure too where the guess goes far. A few collinear magnetic orders are tried wherever a moment survives, and the relaxation keeps the starting symmetry unless such an order lowers it. All this is at 0 K, for perfectly ordered crystals, without zero-point energy, spin–orbit coupling or a Hubbard U. VASP gives the energies, forces and stresses, and our own optimiser moves the atoms and the cell, with the stress corrected for the finite cutoff."}, "caution": "Some of these results are doubtful; see the notes after them.", "structure": {"cell": {"a": 3.503, "c": 18.947}, "sites": [["Tl", "2a", 0, 0, 0], ["Ag", "2c", 0, 0.5, 0.25], ["Te", "4e", 0, 0, 0.3656]], "relaxed_in": "vdW-DF3-opt2", "starting_structure": "a calculated one from the Materials Project", "before_relaxation": {"space_group": "I-4m2", "cell": {"a": 3.569, "c": 19.01}, "sites": [["Tl", "2a", 0, 0, 0], ["Ag", "2c", 0, 0.5, 0.25], ["Te", "4e", 0, 0, 0.3653]]}}, "values": {"volume_Å3_per_atom": 29.06, "density_g_per_cm3": 8.11, "formation_energy_eV_per_atom": -0.015, "band_gap_eV": 0.0, "magnetic_order": "none"}, "notes_on_the_results": {"notes": ["Relaxed TlAgTe₂: space group I-4m2, 4 atoms in the primitive cell, 29.06 Å³ per atom, 8.11 g/cm³", "Neighbours: Tl has 4 Tl at 3.50 Å and 8 Te at 3.55 Å. Ag has 4 Te at 2.80 Å and 4 Ag at 3.50 Å. Te has 2 Ag at 2.80 Å (77° apart) and 4 Tl at 3.55 Å.", "Formation energy: −0.015 eV per atom, from hcp Tl (space group P6_3/mmc), fcc Ag (space group Fm-3m) and trigonal Te (space group P3_121).", "Magnetism: no moments. No lower state came from starting with parallel spins.", "Band gap (vdW-DF3-opt2): none, so it is a metal. The density of states at the Fermi level, averaged over about 0.1 eV, is 0.39 per eV per atom."], "on_the_method": {"caveats": ["This structure dates from 1964 and is doubtful: its published cell changes greatly when it is relaxed."]}}, "run_times": {"this_calculation": ["The learned potential PET-MAD, first guess at the structure, which DFT may not use (4 atoms): 10 s on 4 vCPUs (AMD EPYC).", "VASP, vdW-DF3-opt2 single point, 3 runs (4 atoms, light settings): from 26 s (243 k-points) to 36 s (49 k-points, spin-polarised) on 16 vCPUs, summing to 95 s.", "The learned potential PET-OMat, finite-difference Hessian to precondition DFT's relaxation, 2 runs (4 atoms): 6 to 8 s each on 4 vCPUs (AMD EPYC).", "VASP, vdW-DF3-opt2 relaxation, 2 runs (4 atoms): 2.4 min (243 k-points, 5 steps) and 2.9 min (1,125 k-points, 4 steps) on 16 vCPUs.", "VASP, vdW-DF3-opt2 single point with band energies (4 atoms, 512 k-points, bands at 127 k-points): 76 s on 16 vCPUs (AMD EPYC).", "Together these used 2.2 vCPU-hours."]}}